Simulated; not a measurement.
{"formula": "Ba7InSb2O2", "space_group": "I4/mmm", "property": "orbital make-up of the electronic states", "method": {"name": "r²SCAN+rVV10, with Löwdin's projections of the states", "program": "our DFT code", "known_error": "In our tests on 61 crystals, our DFT code and VASP agreed within 0.05 eV on a centre and 1 point on a share nine times in ten, but another choice of orbitals often changes a share by 10 to 60% of itself, and typically moves a centre by 0.1 eV, or by 0.3 for an early metal's d and 0.7 for a metal's p."}, "notes": ["Our DFT code projects the states on free atoms' orbitals, made orthogonal by Löwdin's method, and our own script averages over energy, so counts and shares are approximate.", "A shell's centre is the mean energy of the middle 80% of its filled states, over all its element's atoms, and its marks are the means around their 10% and 90% points. Its count includes its share of the bonds, so a formally empty shell has one too.", "What a shell has below the lowest energy that is counted, as in the 2s bands of N, O and F, is left out, so its count can be short.", "Energies are from the Fermi level, and states are counted down to −12 eV, or −17 for Ba 5p, In 5s and Sb 5s. A shell may have gaps between its marks, so its centre is a mean and needn't be a level. Weight in a distant band can pull a mark far out, and the centre too.", "Densities of states are of both spins, and are converged to about 5%, except beside narrow peaks and in dips. Those at the Fermi level are averaged over about 0.1 eV, so beside a steep edge they take in its tail.", "The rest of the states lies in shells that aren't named, such as most elements' outer s, or in no orbital, as between the atoms. Most metals' empty p shells aren't projected on, so their neighbours' counts and shares take in part of that weight.", "The empty d shell of Ba is projected on for the shares, and not for the counts.", "The d shell of Ba is wide enough to take in part of the neighbours' states, so its weight at the Fermi level can be too high.", "These states are calculated without spin–orbit coupling, which would split Ba 5p, In 5p and Sb 5p.", "The remaining notes are on the crystal's structure and ground state.", "r²SCAN+rVV10 can give a metal moments that are too large, or that the real one lacks, and can choose the wrong order."], "caution": "The crystal's structure or ground state is in some doubt; see the notes after the results.", "values": {"filled_shells": {"Ba 5p": {"electrons_per_atom": 5.9, "centre_eV": -14.15, "lower_mark_eV": -14.6, "upper_mark_eV": -13.5}, "In 5s": {"electrons_per_atom": 1.6, "centre_eV": -4.77, "lower_mark_eV": -5.1, "upper_mark_eV": -4.3}, "In 5p": {"electrons_per_atom": 3.3, "centre_eV": -0.58, "lower_mark_eV": -1.4, "upper_mark_eV": -0.2}, "Sb 5s": {"electrons_per_atom": 1.8, "centre_eV": -8.64, "lower_mark_eV": -8.8, "upper_mark_eV": -8.6}, "Sb 5p": {"electrons_per_atom": 4.8, "centre_eV": -1.86, "lower_mark_eV": -2.4, "upper_mark_eV": -1.5}, "O 2p": {"electrons_per_atom": 5.3, "centre_eV": -3.66, "lower_mark_eV": -4.2, "upper_mark_eV": -2.9}}, "states_at_the_fermi_level_per_eV_per_atom": 0.12, "mean_states_per_eV_per_atom_in_ranges_from_the_fermi_level": {"−1.5 to 0 eV": 0.3, "−0.3 to 0 eV": 0.26, "0 to 0.3 eV": 0.25, "0 to 1.5 eV": 0.53}, "shares_at_the_fermi_level_percent": {"Ba 5d": 50, "In 5p": 38, "Sb 5p": 4, "the rest": 7}, "states_at_the_fermi_level_per_eV_per_atom_of_its_element": {"Ba 5d": 0.1, "In 5s": 0.004, "In 5p": 0.54, "Sb 5s": 0.002, "Sb 5p": 0.028, "O 2p": 0.001}}, "structure": {"cell": {"a": 5.32, "c": 29.461}, "sites": [["Ba", "2a", 0, 0, 0], ["Ba", "4e", 0, 0, 0.2008], ["Ba", "8g", 0, 0.5, 0.0974], ["In", "2b", 0, 0, 0.5], ["Sb", "4e", 0, 0, 0.3194], ["O", "4e", 0, 0, 0.0978]], "relaxed_in": "r²SCAN+rVV10", "starting_structure": "a calculated one from the Alexandria database"}, "ground_state": {"method": "r²SCAN+rVV10", "program": "our DFT code", "energy_above_hull_meV_per_atom": 15, "magnetic_order": "antiferromagnetic"}, "notes_on_the_results": {"notes": ["Within 1.5 eV of the Fermi level the density of states, per eV and atom and averaged over about 0.1 eV, is highest (1.05) at the upper end of that range. Within 1.5 eV of the Fermi level it is lowest (0.080) at +0.40 eV.", "The remaining notes are on the crystal's structure and ground state.", "In its magnetic order, a distortion strains the crystal by up to 0.4% and shifts atoms by up to 0.04 Å, which is averaged out in the structure that is given.", "The ground state's bands, in r²SCAN+rVV10, touch or overlap only slightly, and that functional can close a real gap."]}, "run_times": {"this_property": ["Our DFT code, r²SCAN+rVV10 single point with density of states, with its SCF unconverged, 2 runs (48 atoms, 75 k-points, 405-point k-mesh for the density of states, spin-polarised): 29 to 32 min each on 16 vCPUs (AMD EPYC).", "Our DFT code, r²SCAN+rVV10 single point with density of states, 2 runs (48 atoms, 75 k-points, 405-point k-mesh for the density of states, spin-polarised): 35 to 40 min each on 32 vCPUs (Intel Xeon).", "Together these used 57 vCPU-hours.", "Of these, the runs added for the analysis of the shells (methods run: r²SCAN+rVV10) used 30 vCPU-hours.", "Of these, the runs added for the analysis of the Fermi level (methods run: r²SCAN+rVV10) used 27 vCPU-hours.", "A calculation may also rest on runs that weren't added for it."]}}